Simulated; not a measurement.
{"formula": "Y8Sb3PTe4", "space_group": "R-3m", "property": "plasma frequency and Fermi velocity", "method": {"name": "r²SCAN+rVV10", "program": "The DFT code and BoltzTraP2 26.3.1", "known_error": "In our tests on 28 metals, its plasma frequencies missed the measured ones by 13% in the median and were mostly too high, most of all in the magnets Fe and FeSn, at 1.7 and 2.6 times the measured."}, "notes": ["BoltzTraP2 interpolated the bands from 891 irreducible k-points. The sums over the Fermi surface are at 300 K, without spin–orbit coupling. The plasma frequency is Drude's, unscreened. All electrons are taken to have one mean free path λ, which isn't calculated. Correlations that make electrons heavier are left out."], "values": {"plasma_frequency_eV": 3.54, "rms_fermi_velocity_1e5_m_per_s": 5.66, "resistivity_times_mean_free_path_1e-16_ohm_m2": 23.6, "lowest_plasma_frequency_eV": 3.21, "highest_plasma_frequency_eV": 3.7, "resistivity_times_mean_free_path_along_best_axis_1e-16_ohm_m2": 21.7, "resistivity_times_mean_free_path_along_worst_axis_1e-16_ohm_m2": 28.5}, "structure": {"cell": {"a": 8.603, "c": 21.308}, "sites": [["Y", "6c", 0, 0, 0.246], ["Y", "18h", 0.158, 0.842, 0.5754], ["Sb", "9d", 0.5, 0, 0.5], ["P", "3b", 0, 0, 0.5], ["Te", "3a", 0, 0, 0], ["Te", "9e", 0.5, 0, 0]], "relaxed_in": "r²SCAN+rVV10", "starting_structure": "a calculated one from the Alexandria database"}, "ground_state": {"method": "r²SCAN+rVV10", "program": "dft", "energy_above_hull_meV_per_atom": 20, "magnetic_order": "none"}, "notes_on_the_results": {"notes": ["The plasma frequency is 3.70 eV in the ab plane and 3.21 along c, with a root mean square of 3.54. On their own k-mesh, these sums have 0.43 states per eV and atom at the Fermi level.", "The resistivity times λ is 21.7 × 10⁻¹⁶ Ω m² in the ab plane and 28.5 along c, with a harmonic mean of 23.6."]}, "run_times": {"this_property": ["r²SCAN+rVV10 single point with band energies, 9 runs (16 atoms, 5×5×5 k-mesh): from 13 s (bands at 32 k-points) to 85 s (bands at 891 k-points) on 16 vCPUs (AMD EPYC), summing to 5.8 min.", "BoltzTraP2, band interpolation and Boltzmann transport, 5 runs (16 atoms, 6 bands): from 3 s (32 irreducible k-points) to 6 s (891 irreducible k-points) on 4 vCPUs (AMD EPYC), summing to 20 s.", "Together these used 93 vCPU-minutes."]}}